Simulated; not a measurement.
{"formula": "Rb2CoAuO4", "space_group": "Amm2", "property": "refractive index and optical absorption", "method": {"name": "r²SCAN+U by independent particles, moved to HSE06's gap, without excitons, local fields, phonons or spin–orbit coupling", "program": "dft", "known_error": "We have no test on magnets, and in our tests on 54 other crystals with direct gaps over 1.2 eV, it missed the refractive index measured below the gap by 3% on average."}, "notes": ["In a magnet one shift for all transitions is crude, and those within an ion's own shell, which colour many such crystals, are missing. If p, d or f levels of Au form a band edge, spin–orbit coupling mixes them, which can brighten a weak or forbidden transition, though not one that parity forbids, and can shrink the spread between polarisations.", "Spin–orbit coupling, which is left out, narrows the band gap by an estimated 0.08 eV, and may move the onsets by as much.", "The onsets share the error of HSE06's gap. In our tests on 44 magnetic insulators of 3d metals, HSE06 missed the measured gap, mostly an edge of absorption, by 0.7 eV on average, and was usually too wide.", "The remaining notes are on the crystal's structure and ground state.", "In our tests on oxides, the gap in r²SCAN with a U missed measured ones by 0.5 eV on average, and was about as often too wide as too narrow.", "r²SCAN+U can choose the wrong magnetic order, or give one to a crystal that really has none."], "values": {"refractive_index_at_long_wavelengths": 1.83, "electronic_permittivity": 3.36, "refractive_index_at_589_nm": 1.89, "refractive_index_at_589_nm_by_polarisation": {"along a": 2.13, "along b": 1.6, "along c": 1.9}, "birefringence_at_long_wavelengths": 0.46, "birefringence_at_589_nm": 0.532, "abbe_number": 20, "onset_of_direct_absorption_at_1_per_μm_eV": 4.23, "onset_above_band_gap_eV": 0.31, "onset_of_direct_absorption_at_10_per_μm_eV": 4.28, "direct_absorption_at_589_nm_per_μm": 0, "efficiency_of_an_ideal_solar_cell_0.5_μm_thick_by_direct_absorption_percent": 0.0}, "structure": {"cell": {"a": 5.769, "b": 4.718, "c": 12.159}, "sites": [["Rb", "2a", 0, 0, 0], ["Rb", "2b", 0.5, 0, 0.3963], ["Co", "2a", 0, 0, 0.6992], ["Au", "2b", 0.5, 0, 0.6947], ["O", "4c", 0.2264, 0, 0.5934], ["O", "4c", 0.2352, 0, 0.8008]], "relaxed_in": "r²SCAN+U (U = 2.3 eV on Co)", "starting_structure": "a calculated one from the Open Quantum Materials Database"}, "ground_state": {"method": "r²SCAN+U", "program": "dft", "energy_above_hull_meV_per_atom": 0, "magnetic_order": "antiferromagnetic"}, "notes_on_the_results": {"notes": ["Every transition is moved up by 1.41 eV, which makes the least direct gap 3.96 eV, as in HSE06. The band gap in HSE06 is 3.92 eV, and without phonons nothing is absorbed between the two.", "The transition across r²SCAN+U's least direct gap is forbidden or nearly so: its Kane energy 2|p|²/m is under 0.01 eV. The first transition at that point whose mean Kane energy is 1 eV or more lies 1.23 eV higher.", "Some polarisation reaches 1 per μm at 4.22 eV, and at 4.83 eV all of them do, a spread of 0.61 eV. By axis, it is first reached at 4.22 eV along a, 4.83 eV along b and 4.23 eV along c.", "Up to 11 eV, the mean ε₂, smoothed by 0.1 eV, has 5 peaks, of which the lowest in energy and the most prominent are 2.8 at 4.4 eV, 6.2 at 5.4 eV, 3.4 at 6.9 eV and 3.2 at 8.6 eV."]}, "run_times": {"this_property": ["HSE06 single point with band energies (16 atoms, 24 k-points, bands at 4 k-points, spin-polarised): 46 s on 16 vCPUs (Intel Xeon).", "r²SCAN+U single point with independent-particle optics (16 atoms, 150 k-points, 152 bands, k·p interpolation between the k-points, spin-polarised): 3.1 min on 16 vCPUs (Intel Xeon).", "r²SCAN+U single point with independent-particle optics (16 atoms, 150 k-points, 1 k-point for the optics, 40 empty bands, spin-polarised): 48 s on 16 vCPUs (Intel Xeon).", "Together these used 75 vCPU-minutes."]}}